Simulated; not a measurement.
{"formula": "Cs2SnI6", "space_group": "Fm-3m", "property": "relaxed structure and ground state", "method": {"name": "r²SCAN", "program": "ABINIT 10.8.3", "in_general": "The crystal is relaxed with density functional theory in ABINIT, a plane-wave PAW code, using r²SCAN, a meta-GGA functional, with spin. DFT starts from a learned potential's guess (PET-MAD or PET-OMat) where that lies near the starting structure, and from the starting structure too where the guess goes far. A few collinear magnetic orders are tried wherever a moment survives, and the relaxation keeps the starting symmetry unless such an order lowers it. All this is at 0 K, for perfectly ordered crystals, without zero-point energy, spin–orbit coupling, a Hubbard U or long-range dispersion forces. ABINIT's PAW files are the JTH set, which was made with PBE.", "caveats": ["Spin–orbit coupling, which is left out, may narrow or close this gap. In our tests on 207 iodides, pooled over methods from PBE and r²SCAN to hybrids and G₀W₀, it took 0.2 eV off the gap in the median, and up to 0.5."]}, "structure": {"cell": {"a": 11.845}, "sites": [["Cs", "8c", 0.25, 0.25, 0.25], ["Sn", "4a", 0, 0, 0], ["I", "24e", 0.2437, 0, 0]], "relaxed_in": "r²SCAN", "starting_structure": "a measured one from the Crystallography Open Database", "before_relaxation": {"space_group": "Fm-3m", "cell": {"a": 11.628}, "sites": [["Cs", "8c", 0.25, 0.25, 0.25], ["Sn", "4a", 0, 0, 0], ["I", "24e", 0.2454, 0, 0]]}}, "values": {"volume_Å3_per_atom": 46.16, "density_g_per_cm3": 4.58, "formation_energy_eV_per_atom": -1.078, "band_gap_eV": 0.42, "least_direct_gap_eV": 0.42, "magnetic_order": "none"}, "measured": ["Measured at an unlisted temperature: a = 11.628 Å (Stoumpos et al., Inorganic Chemistry, 2013; COD 4335642). The relaxed volume is 5.7% larger. In the measured cell, the relaxed fractional coordinates put every atom within 0.02 Å of its measured place."], "notes_on_the_results": {"notes": ["Relaxed Cs₂SnI₆: space group Fm-3m, 9 atoms in the primitive cell, 46.16 Å³ per atom, 4.58 g/cm³", "Neighbours: Cs has 12 I at 4.19 Å [CsI₁₂ cuboctahedron]. Sn has 6 I at 2.89 Å [SnI₆ octahedron]. I has 1 Sn at 2.89 Å and 4 Cs at 4.19 Å.", "Formation energy: −1.078 eV per atom, from bcc Cs (space group Im-3m), grey Sn (space group Fd-3m) and solid I₂ (space group Cmce).", "Magnetism: no moments survive from a start with parallel spins.", "Band gap (r²SCAN): 0.42 eV, direct, at Γ. Spin–orbit coupling, which is left out, may narrow or close this gap. In our tests on 207 iodides, pooled over methods from PBE and r²SCAN to hybrids and G₀W₀, it took 0.2 eV off the gap in the median, and up to 0.5."]}, "run_times": {"this_calculation": ["ABINIT, r²SCAN single point (9 atoms, 16 k-points, spin-polarised, light settings): 2.4 min on 16 vCPUs (AMD EPYC).", "The learned potential PET-OMat, finite-difference Hessian to precondition DFT's relaxation, 2 runs (9 atoms): 9 to 10 s each on 4 vCPUs (Intel Xeon).", "ABINIT, r²SCAN relaxation, 2 runs (9 atoms, 3 steps): 5.2 min (3×3×3 k-mesh) and 9.0 min (4×4×4 k-mesh) on 16 vCPUs (AMD EPYC).", "ABINIT, r²SCAN single point with band energies (9 atoms, 4×4×4 k-mesh, bands at 34 k-points): 5.0 min on 16 vCPUs (AMD EPYC).", "Together these used 5.8 vCPU-hours."]}}